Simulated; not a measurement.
{"formula": "IrS2", "space_group": "Pnma", "property": "point defect", "of": {"defect": "Br on S's site", "site": ["S", "4c", 0.4914, 0.25, 0.723]}, "method": {"name": "r²SCAN supercell at one k-point, searched from several starting structures in PBEsol, corrected for its size, and set against HSE06's band edges", "program": "VASP 6.6.1, with our DFT code for the band edges and the permittivity, and pydefect 0.10.1 for the correction", "known_error": "Twenty donors' levels were 0.15 eV from measured ones on average, but the seven deeper than 0.1 eV were 0.4 off and the worst 1.4; formation energies were 0.5 eV off for Schottky and Frenkel pairs, nearly all in halides, and a like calculation of neutral oxygen vacancies was 0.8 eV off."}, "notes": ["Br₂ is taken as no richer than at 1000 K and 1 bar, and all else is at 0 K.", "Only the nearest neighbours are listed, so longer bonds may be left out."], "caution": "Some of these results are doubtful; see the notes after them.", "structure": {"cell": {"a": 19.949, "b": 3.58, "c": 5.655}, "sites": [["Ir", "4c", 0.0773, 0.25, 0.0733], ["Ir", "4c", 0.3038, 0.25, 0.0588], ["S", "4c", 0.1237, 0.25, 0.4531], ["S", "4c", 0.2633, 0.25, 0.6792], ["S", "4c", 0.3591, 0.25, 0.4366], ["S", "4c", 0.4914, 0.25, 0.723]], "relaxed_in": "r²SCAN", "starting_structure": "a measured one from the Crystallography Open Database"}, "values": {"host_band_gap_eV": 1.13, "stable_charges": [1, 0], "further_charges_may_be_stable": true, "transition_levels": [{"charges": "+1/0", "above_valence_band_eV": 1.08, "below_conduction_band_eV": 0.06, "kind": "shallow donor"}], "formation_energy_with_fermi_level_at_valence_band_top_eV": {"+1": 0.64, "0": 1.72}, "formation_energy_with_fermi_level_in_mid_gap_eV": 1.21, "growth_for_these_energies": {"favours_the_defect": "most", "chemical_potentials_from_elements_at_0_K_eV": {"Br": -1.08, "S": -0.6}, "in_equilibrium_with": ["Br₂ gas at 1000 K and 1 bar", "solid Ir₂S₃ from the Materials Project"]}}, "ground_state": {"method": "r²SCAN", "program": "our DFT code", "energy_above_hull_meV_per_atom": 0, "magnetic_order": "none"}, "notes_on_the_results": {"notes": ["Charges from +1 to −1 were calculated, in a supercell of 96 atoms whose images lie 9.1 Å apart. There, at one mean-value k-point, away from Γ, VASP relaxed twelve defect structures with PBEsol, and then, with r²SCAN, the best at each charge that the defect held. A relaxation stops, often at its first step in the second functional, once it is predicted to gain under 4 meV more in the first or 8 meV in the second, and that gain is counted. One that runs out of steps may have up to 50 meV left. The size correction (after Kumagai and Oba) uses a static permittivity of 14.5 to 18.8 by axis. Of three sites it is on the one that is lowest at a charge of +1, by 1.31 and 1.45 eV in PBEsol. Its other charges were started only there, and on another site its levels may differ. Of the four sites that S has, only three were calculated.", "Aligned by the mean electrostatic potential, HSE06's valence-band top lies 0.39 eV below r²SCAN's, and its conduction-band bottom 0.10 eV above r²SCAN's, whose gap is 0.64 eV with the supercell's settings. These values leave out spin–orbit coupling, which hardly changes the ground state's gap. Unless it is said below, a deep level stays put while those edges move, so its depth changes by that edge's shift.", "The level (+1/0) is shallow: no deeper state of its electron was found by a search that began in PBEsol, and a hydrogen-like model with a calculated band mass of 1.1 free-electron masses binds it by roughly 0.058 eV.", "At a charge of +1, it has 3 Ir at 2.55 to 2.59 Å and 1 S at 3.07 Å, where S had 3 Ir at 2.40 Å and 1 S at 3.21 Å.", "This method can miss carriers that trap themselves on low-spin Co in its oxides, so it may miss one on Ir here, and a shallow level may in truth be deep. At a charge of −1 the extra electrons spread widely from each of the search's usual starting structures that settled in PBEsol, whose conduction band lies too low. So four distorted starting structures were relaxed again at a k-point where that band lies 0.09 eV higher. None gave a settled structure with those electrons localised in the gap. A DX centre isn't ruled out.", "With the Fermi level at the valence-band top, the formation energy is 2.96 eV at a charge of −1. By these runs that charge is never stable, and in a larger cell the defect may not keep it.", "The remaining notes are on the crystal's structure and ground state.", "Only estimates put some other structures of this formula higher, so one may still be lower. They rest partly on stored DFT results in our DFT code's r²SCAN, and partly on a structure that a learned potential relaxed, and DFT didn't.", "At its size, the gap in r²SCAN is typically 20 to 40% too narrow, by our tests, and can be under half the real one."]}, "run_times": {"this_property": ["Our DFT code, r²SCAN single point (24 atoms, 24 k-points): 14 s on 4 vCPUs (AMD EPYC).", "Our DFT code, HSE06 single point with band energies (24 atoms, 42 k-points, bands at 4 k-points): 3.2 min on 32 vCPUs (AMD EPYC).", "Our DFT code, r²SCAN single point with band energies (24 atoms, 80 k-points, bands at 4 k-points): 9 s on 16 vCPUs (AMD EPYC).", "Our DFT code, r²SCAN DFPT Γ-point phonons, permittivity and Born charges with their ground state (24 atoms, 96 k-points, further k-points of its own for the field's response): 4.4 min on 16 vCPUs (AMD EPYC).", "pydefect, finite-size charge corrections, 12 runs: 2 to 3 s each on 4 vCPUs, summing to 25 s.", "Its runs, timed or not, include those on the perfect crystal, and any on an element, but not those behind its hull of competing phases."]}}